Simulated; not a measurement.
{"formula": "C22H20B2F8N4", "space_group": "P-1", "property": "electric field gradients and quadrupole couplings", "method": {"name": "r²SCAN+rVV10", "program": "dft", "known_error": "In our tests on 74 crystals, 83 quadrupole couplings of various elements lay typically 10% from the measured ones, and within 25% four times in five, though small ones can be far off."}, "notes": ["The gradients are for atoms at rest. Vzz is the tensor's principal value of largest size. A coupling is the size of eQVzz/h, for the isotope's tabulated quadrupole moment Q (Stone, IAEA, INDC(NDS)-0833, 2021). A site's number counts its element's sites in the structure's order.", "Our tests had no ²H, and no ¹⁴N in a molecule. Where water or a CH₃, NH₃ or NH₄ group turns, a measured coupling is an average, and can be far smaller.", "The remaining notes are on the crystal's structure and ground state.", "In a crystal of molecules, the gap in r²SCAN+rVV10 was typically 35 to 45% narrower than by G₀W₀ in our tests."], "structure": {"cell": {"a": 5.254, "b": 9.194, "c": 11.123, "alpha": 91.26, "beta": 93.42, "gamma": 105.51}, "sites": [["C", "2i", 0.0161, 0.4324, 0.1937], ["C", "2i", 0.0624, 0.2907, 0.2003], ["C", "2i", 0.1802, 0.5512, 0.8901], ["C", "2i", 0.2625, 0.2596, 0.2864], ["C", "2i", 0.2515, 0.811, 0.9539], ["C", "2i", 0.3155, 0.6734, 0.9649], ["C", "2i", 0.3532, 0.8288, 0.5749], ["C", "2i", 0.3634, 0.6792, 0.5701], ["C", "2i", 0.3882, 0.9469, 0.0323], ["C", "2i", 0.4451, 0.3658, 0.3604], ["C", "2i", 0.4568, 0.0681, 0.353], ["H", "2i", 0.1253, 0.5274, 0.2515], ["H", "2i", 0.1306, 0.0372, 0.2359], ["H", "2i", 0.1996, 0.8651, 0.525], ["H", "2i", 0.221, 0.4421, 0.8967], ["H", "2i", 0.2162, 0.5968, 0.514], ["H", "2i", 0.2416, 1.007, 0.0531], ["H", "2i", 0.4461, 0.4834, 0.3591], ["H", "2i", 0.446, 0.9492, 0.3438], ["H", "2i", 0.4644, 0.6643, 0.0339], ["H", "2i", 0.47, 0.9117, 0.1159], ["B", "2i", 0.1856, 0.2287, 0.6793], ["N", "2i", 0.0684, 0.8282, 0.8714], ["N", "2i", 0.2732, 0.1147, 0.2882], ["F", "2i", 0.036, 0.1852, 0.7801], ["F", "2i", 0.1064, 0.3448, 0.6219], ["F", "2i", 0.142, 0.104, 0.5986], ["F", "2i", 0.4551, 0.2782, 0.7176]], "relaxed_in": "r²SCAN+rVV10", "starting_structure": "a measured one from the Crystallography Open Database"}, "values": {"sites": {"C1": {"Vzz_1e21_V_per_m2": 3.12, "asymmetry": 0.16}, "C2": {"Vzz_1e21_V_per_m2": 2.09, "asymmetry": 0.71}, "C3": {"Vzz_1e21_V_per_m2": 3.8, "asymmetry": 0.05}, "C4": {"Vzz_1e21_V_per_m2": -3.05, "asymmetry": 0.65}, "C5": {"Vzz_1e21_V_per_m2": 3.29, "asymmetry": 0.53}, "C6": {"Vzz_1e21_V_per_m2": 2.92, "asymmetry": 0.13}, "C7": {"Vzz_1e21_V_per_m2": 3.3, "asymmetry": 0.26}, "C8": {"Vzz_1e21_V_per_m2": 4.45, "asymmetry": 0.07}, "C9": {"Vzz_1e21_V_per_m2": -1.03, "asymmetry": 0.68}, "C10": {"Vzz_1e21_V_per_m2": 3.14, "asymmetry": 0.27}, "C11": {"Vzz_1e21_V_per_m2": -3.63, "asymmetry": 0.8}, "H1": {"Vzz_1e21_V_per_m2": 2.82, "asymmetry": 0.08, "isotope": "2H", "quadrupole_coupling_size_MHz": 0.195, "highest_NQR_line_MHz": 0.15}, "H2": {"Vzz_1e21_V_per_m2": 2.93, "asymmetry": 0.1, "isotope": "2H", "quadrupole_coupling_size_MHz": 0.203, "highest_NQR_line_MHz": 0.157}, "H3": {"Vzz_1e21_V_per_m2": 2.75, "asymmetry": 0.03, "isotope": "2H", "quadrupole_coupling_size_MHz": 0.19, "highest_NQR_line_MHz": 0.144}, "H4": {"Vzz_1e21_V_per_m2": 2.85, "asymmetry": 0.04, "isotope": "2H", "quadrupole_coupling_size_MHz": 0.197, "highest_NQR_line_MHz": 0.15}, "H5": {"Vzz_1e21_V_per_m2": 2.85, "asymmetry": 0.02, "isotope": "2H", "quadrupole_coupling_size_MHz": 0.197, "highest_NQR_line_MHz": 0.149}, "H6": {"Vzz_1e21_V_per_m2": 2.67, "asymmetry": 0.02, "isotope": "2H", "quadrupole_coupling_size_MHz": 0.184, "highest_NQR_line_MHz": 0.139}, "H7": {"Vzz_1e21_V_per_m2": 2.8, "asymmetry": 0.06, "isotope": "2H", "quadrupole_coupling_size_MHz": 0.194, "highest_NQR_line_MHz": 0.148}, "H8": {"Vzz_1e21_V_per_m2": 2.71, "asymmetry": 0.06, "isotope": "2H", "quadrupole_coupling_size_MHz": 0.187, "highest_NQR_line_MHz": 0.143}, "H9": {"Vzz_1e21_V_per_m2": 2.87, "asymmetry": 0.07, "isotope": "2H", "quadrupole_coupling_size_MHz": 0.198, "highest_NQR_line_MHz": 0.152}, "H10": {"Vzz_1e21_V_per_m2": 2.7, "asymmetry": 0.03, "isotope": "2H", "quadrupole_coupling_size_MHz": 0.186, "highest_NQR_line_MHz": 0.141}, "B": {"Vzz_1e21_V_per_m2": 0.071, "asymmetry": 0.26, "Vzz_axis": "towards a neighbouring F", "isotope": "11B", "quadrupole_coupling_size_MHz": 0.07, "highest_NQR_line_MHz": 0.035}, "N1": {"Vzz_1e21_V_per_m2": -9.23, "asymmetry": 0.2, "isotope": "14N", "quadrupole_coupling_size_MHz": 4.56, "highest_NQR_line_MHz": 3.65}, "N2": {"Vzz_1e21_V_per_m2": 2.14, "asymmetry": 0.42, "isotope": "14N", "quadrupole_coupling_size_MHz": 1.06, "highest_NQR_line_MHz": 0.905}, "F1": {"Vzz_1e21_V_per_m2": 13.9, "asymmetry": 0.12}, "F2": {"Vzz_1e21_V_per_m2": 14.3, "asymmetry": 0.02}, "F3": {"Vzz_1e21_V_per_m2": 13.8, "asymmetry": 0.02}, "F4": {"Vzz_1e21_V_per_m2": 13.9, "asymmetry": 0.02}}}, "ground_state": {"method": "r²SCAN+rVV10", "program": "dft", "energy_above_hull_meV_per_atom": 171, "magnetic_order": "none"}, "notes_on_the_results": {"notes": ["By Löwdin's projections, B's p orbital along the axis of Vzz holds 0.51 electrons, and the two across it 0.52 each on average. These counts move charge from anions to cations, so they compare only between sites with like neighbours, and to about 0.03 electron. In our tests an imbalance of under 0.2 electron followed the gradient poorly.", "The remaining notes are on the crystal's structure and ground state.", "Its volume ends 6% smaller than in the measured structure from which it began. The calculation leaves out thermal and zero-point expansion."]}, "run_times": {"this_property": ["r²SCAN+rVV10 single point with electric field gradients (56 atoms, 84 k-points): 24 s on 16 vCPUs (AMD EPYC).", "r²SCAN+rVV10 single point (56 atoms, 84 k-points): 43 s on 16 vCPUs (AMD EPYC).", "Together these used 18 vCPU-minutes."]}}